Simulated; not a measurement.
{"title": "Mn dissolved in RhAl", "series": ["Guests in RhAl, on the Al site", "Guests in RhAl, on the Rh site", "Mn in intermetallic compounds, on a host atom's site"], "method": "Plane-wave PAW DFT in our DFT code, in a neutral periodic cell of the ideal crystal, of fixed size, at 0 K, with no zero-point energy or spin–orbit coupling. The learned potential PET-OMat-S 1.0 proposed starting structures, and gives none of the values. r²SCAN relaxed them with quicker settings: a 2×2×2 k-mesh, a smearing of 0.2 eV, coarser grids, larger cores for a host's late metals, and plane waves that fade out around 390 eV. r²SCAN's energies are single points at those structures, on a 8×8×8 mesh (interpolated from a coarser one) with that cutoff at 510 eV and a search for lower electronic and magnetic states, and are extrapolated from a smearing of 0.1 eV to none. PBEsol, RPBE and optB86b-vdW gave single points on the coarse mesh, with spin only where r²SCAN has moments and with those structures stretched to each one's own lattice, and take r²SCAN's correction for the mesh.", "definitions": "A solution energy is that of putting one guest atom in the crystal, and is positive where that costs energy. The guest comes from face-centred cubic Mn (not the measured α phase), begun antiferromagnetic, whose atoms' moments, in μB, are 3.7 in r²SCAN, 0.8 in PBEsol, 2.1 in RPBE and 1.3 in optB86b-vdW. A removed host atom goes to a reservoir at either of two limits. Each is where the host meets that pure element (face-centred cubic Rh; face-centred cubic Al) or, if that comes first, where the other element's vacancies cost nothing. Each method has its own limits, which are named as in r²SCAN. These are outer bounds, which ignore antisites, the host's other compounds and any that the guest would form. A relaxation volume is by how much the defect would swell a free crystal, from the cell's pressure. The strain energy is roughly what that swelling would take off the solution energy, and hasn't been taken off. A route's highest saddle includes the making of any vacancy, and so is its activation energy in equilibrium, along its easiest direction. Routes and sites that aren't listed aren't compared, and may be lower.", "known_errors": "These solution energies haven't been checked against measurements. In compounds, activation energies were on average 51% off the measured ones, and 9 of 10 were too high. That misses our mark for the values. In tests, a final mesh 1.6 times as dense moved 9 solution energies by 0.03 eV on average (0.9% of their size, and 0.06 eV at most). Cells of twice the size moved 15 solution energies by 0.05 eV on average (1.4% of their size, and 0.19 eV at most). VASP in our DFT code's place moved 9 solution energies by 0.01 eV on average (0.3% of their size, and 0.03 eV at most).", "doubts": ["Some of these results are doubtful; see the notes after them."], "host": {"name": "RhAl", "structure": "CsCl type", "space_group": "Pm-3m (221)", "r²SCAN lattice constants, Å": [2.979, 2.979, 2.979], "r²SCAN bulk modulus, GPa": 213, "supercell": "108 sites, at least 12.64 Å from their images", "formation energy, eV per atom": {"r²SCAN": -1.16, "PBEsol": -1.09, "RPBE": -1.06, "optB86b-vdW": -1.07}, "r²SCAN mean Bader charges, e": {"Rh": -2.15, "Al": 2.15}, "r²SCAN chemical potentials, in eV from the pure elements'": {"Rh-rich (where Al vacancies cost nothing)": {"Rh": -0.2, "Al": -2.13}, "Al-rich (where Rh vacancies cost nothing)": {"Rh": -1.99, "Al": -0.34}}}, "sites": {"on the Rh site": {"solution energy, eV": {"against pure Rh": {"r²SCAN": 1.93, "PBEsol": 1.55, "RPBE": 1.56, "optB86b-vdW": 1.46}, "Rh-rich (where Al vacancies cost nothing)": {"r²SCAN": 1.73, "PBEsol": 1.55, "RPBE": 1.32, "optB86b-vdW": 1.35}, "Al-rich (where Rh vacancies cost nothing)": {"r²SCAN": -0.05, "PBEsol": -0.39, "RPBE": -0.26, "optB86b-vdW": -0.39}}, "agreement": "r²SCAN, PBEsol, RPBE and optB86b-vdW put its value against pure Rh from 1.46 to 1.93 eV, a spread of 24% of r²SCAN's value.", "in r²SCAN": {"guest's nearest atoms' distances, Å": {"Al": [2.51, 2.51, 2.51, 2.51, 2.51, 2.51, 2.51, 2.51], "Rh": [3.0, 3.0, 3.0, 3.0, 3.0, 3.0]}, "guest's Bader charge, e": -1.53, "guest's Bader volume, Å³": 17.6, "guest's moment, μB": 0.0, "relaxation volume, Å³": -2.9, "those distances in the perfect crystal, Å": {"Al": [2.58, 2.58, 2.58, 2.58, 2.58, 2.58, 2.58, 2.58], "Rh": [2.98, 2.98, 2.98, 2.98, 2.98, 2.98]}, "guest's distance from the site, Å": 0.0, "largest move of a host atom, Å": 0.07, "strain energy of the fixed cell, eV": 0.0, "atoms around the guest (x y z from it, Å)": "Al 1.45 -1.45 1.45; Al -1.45 -1.45 1.45; Al -1.45 1.45 1.45; Al -1.45 1.45 -1.45; Al 1.45 1.45 -1.45; Al 1.45 -1.45 -1.45; Al -1.45 -1.45 -1.45; Al 1.45 1.45 1.45; Rh -3.00 0.00 0.00; Rh 0.00 -3.00 0.00; Rh 3.00 0.00 0.00; Rh 0.00 3.00 0.00; Rh 0.00 0.00 -3.00; Rh 0.00 0.00 3.00"}}, "on the Al site": {"solution energy, eV": {"against pure Al": {"r²SCAN": 0.92, "PBEsol": 1.57, "RPBE": 1.15, "optB86b-vdW": 1.39}, "Rh-rich (where Al vacancies cost nothing)": {"r²SCAN": -1.21, "PBEsol": -0.6, "RPBE": -0.74, "optB86b-vdW": -0.63}, "Al-rich (where Rh vacancies cost nothing)": {"r²SCAN": 0.58, "PBEsol": 1.33, "RPBE": 0.85, "optB86b-vdW": 1.1}}, "agreement": "r²SCAN, PBEsol, RPBE and optB86b-vdW put its value against pure Al from 0.92 to 1.57 eV, a spread of 71% of r²SCAN's value.", "in r²SCAN": {"guest's nearest atoms' distances, Å": {"Rh": [2.62, 2.62, 2.62, 2.62, 2.62, 2.62, 2.62, 2.62], "Al": [2.96, 2.96, 2.96, 2.96, 2.96, 2.96]}, "guest's Bader charge, e": 0.84, "guest's Bader volume, Å³": 9.9, "guest's moment, μB": 3.91, "relaxation volume, Å³": 1.6, "those distances in the perfect crystal, Å": {"Rh": [2.58, 2.58, 2.58, 2.58, 2.58, 2.58, 2.58, 2.58], "Al": [2.98, 2.98, 2.98, 2.98, 2.98, 2.98]}, "guest's distance from the site, Å": 0.0, "largest move of a host atom, Å": 0.04, "strain energy of the fixed cell, eV": 0.0, "atoms around the guest (x y z from it, Å)": "Rh 1.51 -1.51 -1.51; Rh 1.51 -1.51 1.51; Rh -1.51 -1.51 1.51; Rh -1.51 1.51 1.51; Rh 1.51 1.51 -1.51; Rh -1.51 -1.51 -1.51; Rh 1.51 1.51 1.51; Rh -1.51 1.51 -1.51; Al 2.96 0.00 0.00; Al 0.00 0.00 2.96; Al 0.00 -2.96 0.00; Al 0.00 0.00 -2.96; Al 0.00 2.96 0.00; Al -2.96 0.00 0.00"}}}, "compared": {"Rh-rich (where Al vacancies cost nothing)": {"lowest of these sites": {"r²SCAN": "Al site", "PBEsol": "Al site", "RPBE": "Al site", "optB86b-vdW": "Al site"}, "each route's highest saddle over the guest on its lowest site, eV": {"by Rh vacancies": {"r²SCAN": 8.2, "PBEsol": 7.51, "RPBE": 6.74, "optB86b-vdW": 6.96}, "by Al vacancies": {"r²SCAN": 2.68, "PBEsol": 2.82, "RPBE": 2.46, "optB86b-vdW": 2.61}}, "lowest of these routes": {"r²SCAN": "by Al vacancies", "PBEsol": "by Al vacancies", "RPBE": "by Al vacancies", "optB86b-vdW": "by Al vacancies"}}, "Al-rich (where Rh vacancies cost nothing)": {"lowest of these sites": {"r²SCAN": "Rh site", "PBEsol": "Rh site", "RPBE": "Rh site", "optB86b-vdW": "Rh site"}, "each route's highest saddle over the guest on its lowest site, eV": {"by Rh vacancies": {"r²SCAN": 3.48, "PBEsol": 3.43, "RPBE": 3.1, "optB86b-vdW": 3.25}, "by Al vacancies": {"r²SCAN": 5.09, "PBEsol": 6.47, "RPBE": 5.15, "optB86b-vdW": 5.83}}, "lowest of these routes": {"r²SCAN": "by Rh vacancies", "PBEsol": "by Rh vacancies", "RPBE": "by Rh vacancies", "optB86b-vdW": "by Rh vacancies"}}}, "notes_on_the_results": {"doubts": ["The route by Rh vacancies has doubts, which its own record lists."]}, "run_times": ["r²SCAN relaxation of the perfect supercell, in our DFT code (108 atoms): 87 s on 16 vCPUs (AMD EPYC).", "r²SCAN single points at the full cutoff, on the fine mesh with a search for lower electronic states, and on the coarse mesh, in our DFT code, 3 runs (108 atoms): 45 to 58 s each on one H100.", "single points in PBEsol, RPBE, optB86b-vdW, in our DFT code, 3 runs (108 atoms): 10 to 28 s each on one H100.", "relaxations of a reference crystal or molecule in each functional, in our DFT code, 8 runs (1 to 2 atoms): 6 to 33 s each on 8 vCPUs (AMD EPYC, Intel Xeon).", "a search for single sites' forms with the learned potential PET-OMat-S 1.0, which only proposes structures, 2 runs (108 atoms): 37 to 68 s each on 4 vCPUs (AMD EPYC).", "r²SCAN relaxations of one site, in our DFT code, 2 runs (108 atoms): 117 to 144 s each on 8 vCPUs (AMD EPYC 9755)."]}